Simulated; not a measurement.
{"title": "On NiCl₂(10-14) with one added NiCl₂ unit, one Ni atom takes 2 THF", "sort": "ligand addition", "process": "A model of a step in thermal atomic layer etching. Materials and reagents are varied systematically, so this pair needn't be a known or workable etch.", "surface": "NiCl₂(10-14) with one added NiCl₂ unit. The reacting atom is the added Ni. As prepared it has 4 Cl as neighbours, of which 1 Cl is terminal. But the starting surface here is a rebuilt form that a search found, 0.07 eV below the prepared one in r²SCAN+rVV10, in which the Ni atom has moved 2.9 Å and has 4 Cl as neighbours.", "notation": "Each energy is that of its equation's right side less the left, so it's negative where energy is released. What isn't in square brackets is a gas. THF is tetrahydrofuran.", "series": [{"series": "On chlorides, heavier halides and chlorinated surfaces, a metal atom takes 2 THF", "what_changes": "the surface", "here": "NiCl₂(10-14) with one added NiCl₂ unit"}, {"series": "On NiCl₂(10-14) with one added NiCl₂ unit, one Ni atom takes 2 of a neutral base", "what_changes": "the ligand", "here": "THF"}, {"series": "On NiCl₂(10-14) with one added NiCl₂ unit, one Ni atom takes one THF after another", "what_changes": "their number", "here": 2}], "method": {"slab": "The slab was cut from the crystal, at r²SCAN+rVV10's lattice, as a stoichiometric and nonpolar one whose ending the learned potential PET-MAD chose. Both its sides were relaxed in r²SCAN+rVV10 before its lowest atoms were held. One formula unit was then put on top, in the lowest place that the potential found, as a model of a rough surface. Its ions start in high spin, all parallel. The searches for lower electronic states keep that order, and no Hubbard U is used. For this record DFT relaxed all but the 18 held atoms of the slab's 75 (Ni₂₅Cl₅₀), in a periodic cell of 12.48 by 12.48 Å at 112° (1.44 nm²) that is 30 Å high.", "dft": "Plane-wave PAW DFT in our DFT code, with a cutoff of 570 eV (around which the plane waves fade out), the Γ point alone, Gaussian smearing of 0.02 eV and a dipole correction. Each gas is one molecule in a box, at the same cutoff. Structures were converged on r²SCAN+rVV10's own forces, to 0.03 eV/Å unless a doubt says otherwise, by our optimiser, in which a learned potential only chooses the next point. Each energy is then a single point with a search for lower electronic states, magnetic ones included. The values in HSE06-D3(BJ), rev-vdW-DF2, RPBE and ωB97M-V are such single points on r²SCAN+rVV10's structures, and not those methods' own minima or saddles. RPBE has no dispersion term, so can put a state that dispersion binds, as it does a large adsorbed molecule, far too high.", "search": "Each changed surface was searched with the potential PET-MAD-S 1.6, learned from r²SCAN without spin, with D3(BJ) added, in 144 to 480 relaxations from random starts, short hot dynamics, ligands placed anew and hops of anions. That potential was shown Mg in place of Ni, and Zn for the reacting atom. The lowest forms were then annealed and ranked again by a second learned potential, for further starts. Only forms in which every ligand is whole and bonded to the reacting atom, and no other metal atom has moved by over 1.6 Å, were counted. Those counts include a deeper search, from new starts and with more moves of anions, for the surface with 2 THF on its Ni atom and the surface without its Ni atom and 2 Cl. The vacancy was also searched without the limit on moves, which gained 0.1 eV at most. More starts were then made from these states' forms and their relatives' (with other ligands, or more or fewer, on this slab or a like one), and most were first relaxed and ranked with a second learned potential. Such a start led DFT to the given form of [the starting surface], [the surface with 1 THF on its Ni atom] and [the surface with 2 THF on its Ni atom]. This record's counts and times leave out that ranking, and the starts that weren't kept. Molecules' shapes and spins were searched with the learned potential OrbMol-v2. DFT relaxed the lowest one or few of each, and its own lowest is given. A lower form may exist.", "crystal": "The bulk crystal is NiCl₂ in the space group R-3m, relaxed in r²SCAN+rVV10, with a 7×7×7 mesh of k-points. It starts as a ferromagnet, and its largest moment in μB ends at 1.7 in HSE06-D3(BJ), 1.5 in RPBE, 1.4 in rev-vdW-DF2, 1.6 in r²SCAN+rVV10 and 1.7 in ωB97M-V."}, "known_errors": ["This sort of step hasn't been checked against measurements on surfaces.", "A search with twice the effort and another seed led DFT to a form of one of the changed surfaces over 0.1 eV lower in 11 of 46 repeated cases (by up to 1.33 eV). Those repeats were made without any deeper search. On halides, slabs with 1.5 to 2.1 times the atoms changed 12 cases' energies by 0.076 eV on average (2.1% of their mean size), and by at most 0.22. VASP, on the same structures and where it found the same total moments, changed 26 cases' energies by 0.035 eV on average (1.3% of their mean size), and by at most 0.18. A finer k-mesh changed 24 cases' energies by 0.007 eV on average (0.2% of their mean size), and by at most 0.08.", "With two or more ligands on the atom, one search alone can miss a far lower form. ", "Molecules and crystals passed our check of the changes between like cases, against measured or tabulated enthalpies, which include the vibrations that these energies lack. r²SCAN+rVV10's mean errors, with their shares of the enthalpies' mean size, were 0.17 eV (5%) for 19 sublimations of halides, 0.10 eV (9%) for 13 gaseous dimers and adducts, 0.31 eV (33%) for 9 gas reactions that each exchange two to four F for Cl (half of it from InF₃ alone) and 0.33 eV (35%) for 4 reactions that form gaseous acetylacetonates. In the first two groups its values mostly lie above the enthalpies. On r²SCAN+rVV10's structures the four shares were 4, 8, 50 and 52% in HSE06-D3(BJ); 11, 10, 39 and 46% in rev-vdW-DF2; 43, 42, 41 and 53% in RPBE; 4, 5, 35 and 24% in ωB97M-V.", "Energies are electronic ones, extrapolated to no smearing, with no zero-point, thermal or entropy terms and no spin–orbit coupling. They hold for this slab and coverage, and the slab's size wasn't varied for this case.", "These are differences between minima. No barrier was calculated, nor any decomposition of the ligands, and each gas is the one written molecule, though some would condense or form larger ones."], "values": [{"quantity": "energy to take up the last ligand", "definition": "[the surface with 1 THF on its Ni atom] + THF → [the surface with 2 THF on its Ni atom]", "eV": {"r²SCAN+rVV10": -1.05, "HSE06-D3(BJ)": -0.94, "rev-vdW-DF2": -0.86, "RPBE": -0.03, "ωB97M-V": -1.14}, "agreement": "The 4 methods with dispersion agree on the sign, and span 0.28 eV, or 27% of r²SCAN+rVV10's value."}, {"quantity": "energy for the atom to leave with its ligands", "definition": "[the surface with 2 THF on its Ni atom] → [the surface without its Ni atom and 2 Cl] + NiCl₂(THF)₂", "eV": {"r²SCAN+rVV10": 2.19, "HSE06-D3(BJ)": 2.1, "rev-vdW-DF2": 1.96, "ωB97M-V": 2.26}}, {"quantity": "energy for the atom to leave as its plain halide", "definition": "[the starting surface] → [the surface without its Ni atom and 2 Cl] + NiCl₂", "eV": {"r²SCAN+rVV10": 1.54, "HSE06-D3(BJ)": 1.44, "rev-vdW-DF2": 1.03, "ωB97M-V": 1.49}}, {"quantity": "energy of the whole removal from this site", "definition": "[the starting surface] + 2 THF → [the surface without its Ni atom and 2 Cl] + NiCl₂(THF)₂", "eV": {"r²SCAN+rVV10": -0.48, "HSE06-D3(BJ)": -0.43, "rev-vdW-DF2": -0.34, "ωB97M-V": -0.57}}, {"quantity": "energy of the whole removal from the bulk crystal", "definition": "[one Ni atom's share of the bulk crystal] + 2 THF → NiCl₂(THF)₂", "eV": {"r²SCAN+rVV10": 0.59, "HSE06-D3(BJ)": 0.69, "rev-vdW-DF2": 0.66, "RPBE": 0.37, "ωB97M-V": 0.56}, "agreement": "The 4 methods with dispersion agree on the sign, and span 0.13 eV, or 22% of r²SCAN+rVV10's value. RPBE, without dispersion, has the same sign as r²SCAN+rVV10."}], "notes": ["With 1 THF, the Ni atom has moved 6.6 Å from its place in the rebuilt surface.", "With 2 THF, a form with a ligand on a neighbouring atom may lie lower.", "With 2 THF, the Ni atom has moved 5.6 Å from its place in the rebuilt surface.", "In rev-vdW-DF2 a slab has next to no gap where r²SCAN+rVV10 gives it one, so those values are less sure.", "HSE06-D3(BJ)'s values are less sure, since the program warned of the surface with 2 THF on its Ni atom (dispersion reference change).", "RPBE's values are less sure, since the program warned of the starting surface (lower energy magnetic state)."], "states": {"about": "All of these are r²SCAN+rVV10's, unless a key names another method. An atom's number is its place in the cell, and a bonded neighbour is any atom within about 1.3 times the sum of the covalent radii. Atoms' moments are Hirshfeld's. A slab's gap and edges are those of the whole thin slab at its k-points, surface states and underside included, so they aren't the material's own. Where a molecule has no bound empty level, its LUMO is a state of its box. The dipole is the whole cell's, and is positive where its positive end is on top. Numbers differ from state to state. Positions are those of the reacting atom, its ligands and their bonded neighbours, or of the atoms around a vacancy, with the vacuum along +z.", "each": [{"state": "the starting surface", "formula": "Ni₂₅Cl₅₀", "other_starts_relaxed_by_dft_lie_higher_by_eV": [0.07], "bonded_neighbours_Å": {"Ni73": "Cl74 2.17, Cl75 2.17, Cl66 2.31, Cl57 2.39"}, "bonds_that_tie_it_to_the_surface_Å": {"Ni73": [2.17, 2.17, 2.31, 2.39]}, "bader_charges_e": {"Ni73": 1.08}, "moments_muB": {"cell": 50.0, "Ni73": 1.66, "sizes on the other Ni": "1.59 to 1.62"}, "gap_eV": {"r²SCAN+rVV10": 1.29, "HSE06-D3(BJ)": 3.14}, "band_edges_from_the_vacuum_eV": {"r²SCAN+rVV10": {"highest_filled": -6.88, "lowest_empty": -5.59}, "HSE06-D3(BJ)": {"highest_filled": -7.68, "lowest_empty": -4.53}}, "dipole_e_Å": -0.1, "positions_Å": "Cl57 4.58 16.04 13.82; Cl66 2.78 13.38 14.08; Ni73 3.72 14.78 15.66; Cl74 5.49 13.60 16.13; Cl75 1.97 15.98 16.12"}, {"state": "the surface with 1 THF on its Ni atom", "formula": "Ni₂₅C₄H₈OCl₅₀", "other_starts_relaxed_by_dft_lie_higher_by_eV": [0.22, 0.22, 0.47, 0.48], "bonded_neighbours_Å": {"Ni73": "O76 1.96, Cl74 2.19, Cl75 2.23, Cl64 2.30"}, "bonds_that_tie_it_to_the_surface_Å": {"Ni73": [2.19, 2.23, 2.3]}, "ligands'_bonds_to_metal_atoms_Å": ["THF: O76–Ni73 1.96"], "rise_from_its_starting_place_Å": 0.41, "bader_charges_e": {"Ni73": 1.14, "O76": -1.08, "sum over the ligands": 0.1}, "moments_muB": {"cell": 50.0, "Ni73": 1.65, "sizes on the other Ni": "1.59 to 1.62"}, "gap_eV": {"r²SCAN+rVV10": 1.6, "HSE06-D3(BJ)": 3.4}, "dipole_e_Å": 0.57}, {"state": "the surface with 2 THF on its Ni atom", "formula": "Ni₂₅C₈H₁₆O₂Cl₅₀", "other_starts_relaxed_by_dft_lie_higher_by_eV": [0.06, 0.1, 0.34, 0.66, 0.76, 0.8, 0.83], "bonded_neighbours_Å": {"Ni73": "O89 2.04, O76 2.07, Cl74 2.30, Cl75 2.31, Cl63 2.34"}, "bonds_that_tie_it_to_the_surface_Å": {"Ni73": [2.3, 2.31, 2.34]}, "ligands'_bonds_to_metal_atoms_Å": ["THF: O76–Ni73 2.07", "THF: O89–Ni73 2.04"], "rise_from_its_starting_place_Å": 0.6, "bader_charges_e": {"Ni73": 1.2, "O76": -1.09, "O89": -1.1}, "moments_muB": {"cell": 50.0, "Ni73": 1.65, "sizes on the other Ni": "1.59 to 1.62"}, "gap_eV": {"r²SCAN+rVV10": 1.6, "HSE06-D3(BJ)": 3.48}, "band_edges_from_the_vacuum_eV": {"r²SCAN+rVV10": {"highest_filled": -5.56, "lowest_empty": -3.96}, "HSE06-D3(BJ)": {"highest_filled": -6.37, "lowest_empty": -2.9}}, "dipole_e_Å": 0.95, "positions_Å": "Cl63 -1.21 7.53 13.96; Ni73 -1.06 7.87 16.26; Cl74 -1.41 10.13 16.11; Cl75 1.24 8.06 16.12; O76 -0.87 5.92 16.94; C77 -0.76 4.74 16.07; C78 0.32 3.86 16.68; C79 1.09 4.82 17.60; C80 -0.01 5.73 18.09; H81 -0.51 5.10 15.07; H82 -1.74 4.27 16.04; H83 0.96 3.43 15.91; H84 -0.12 3.05 17.26; H85 1.81 5.40 17.02; H86 1.61 4.30 18.41; H87 0.34 6.71 18.41; H88 -0.60 5.27 18.89; O89 -2.98 7.65 16.91; C90 -3.88 6.68 16.29; C91 -5.28 7.11 16.70; C92 -5.04 7.91 17.98; C93 -3.77 8.65 17.61; H94 -3.72 6.71 15.21; H95 -3.60 5.70 16.68; H96 -5.72 7.75 15.94; H97 -5.95 6.25 16.84; H98 -4.86 7.25 18.83; H99 -5.86 8.58 18.22; H100 -3.17 8.99 18.46; H101 -3.97 9.49 16.94"}, {"state": "THF", "formula": "C₄H₈O", "bader_charges_e": {"O1": -1.09}}, {"state": "the surface without its Ni atom and 2 Cl", "formula": "Ni₂₄Cl₄₈", "other_starts_relaxed_by_dft_lie_higher_by_eV": [0.0], "bonded_neighbours_Å": {"Cl57": "Ni16 2.41, Ni22 2.41, Ni23 2.41", "Cl65": "Ni22 2.30, Ni23 2.30", "Ni22": "Cl64 2.30, Cl65 2.30, Cl46 2.32, Cl55 2.41, Cl57 2.41", "Ni23": "Cl60 2.30, Cl65 2.30, Cl48 2.32, Cl72 2.41, Cl57 2.41", "Cl72": "Ni19 2.41, Ni23 2.41, Ni24 2.41", "Ni24": "Cl60 2.30, Cl61 2.30, Cl58 2.32, Cl72 2.41, Cl59 2.41", "Ni19": "Cl53 2.38, Cl50 2.39, Cl51 2.39, Cl58 2.39, Cl48 2.39, Cl72 2.41"}, "moments_muB": {"cell": 48.0, "sizes on the other Ni": "1.59 to 1.62"}, "gap_eV": {"r²SCAN+rVV10": 1.77, "HSE06-D3(BJ)": 3.66}, "dipole_e_Å": -0.01, "positions_Å": "Ni19 12.09 2.51 11.15; Ni22 6.80 3.92 13.48; Ni23 9.66 1.99 13.48; Ni24 12.52 0.06 13.48; Cl57 9.17 4.35 13.55; Cl65 7.41 1.73 13.86; Cl72 12.03 2.42 13.55"}, {"state": "NiCl₂(THF)₂", "formula": "NiC₈H₁₆O₂Cl₂", "other_starts_relaxed_by_dft_lie_higher_by_eV": [0.05, 0.56, 0.62], "bonded_neighbours_Å": {"Ni1": "O17 2.02, O4 2.02, Cl2 2.18, Cl3 2.18"}, "bader_charges_e": {"Ni1": 1.18, "Cl2": -0.67, "Cl3": -0.67, "O4": -1.08, "O17": -1.08}, "moments_muB": {"molecule": 2.0, "Ni1": 1.69}, "homo_lumo_gap_eV": {"r²SCAN+rVV10": 2.13, "HSE06-D3(BJ)": 4.23}, "positions_Å": "Ni1 10.51 9.22 8.92; Cl2 11.68 9.99 10.59; Cl3 9.36 9.84 7.18; O4 9.36 7.83 9.82; C5 8.53 8.34 10.90; C6 7.27 8.81 10.18; C7 7.11 7.79 9.04; C8 8.46 7.08 8.96; H9 9.10 9.10 11.41; H10 8.32 7.50 11.58; H11 6.41 8.85 10.85; H12 7.44 9.81 9.77; H13 6.88 8.30 8.10; H14 6.31 7.07 9.25; H15 8.42 6.06 9.35; H16 8.91 7.08 7.97; O17 11.64 7.73 8.15; C18 12.54 7.06 9.09; C19 13.90 7.75 8.93; C20 13.74 8.64 7.67; C21 12.47 8.10 7.03; H22 12.57 6.01 8.80; H23 12.10 7.17 10.08; H24 14.13 8.36 9.80; H25 14.69 7.01 8.80; H26 13.59 9.68 7.97; H27 14.59 8.58 7.00; H28 12.66 7.20 6.44; H29 11.90 8.82 6.44"}, {"state": "NiCl₂", "formula": "NiCl₂", "bonded_neighbours_Å": {"Ni1": "Cl3 2.04, Cl2 2.04"}, "bader_charges_e": {"Ni1": 0.99, "Cl3": -0.49}, "moments_muB": {"molecule": 2.0, "Ni1": 1.55, "Cl2": 0.22, "Cl3": 0.22}}]}, "run_times": ["r²SCAN+rVV10 relaxation in our DFT code, with the learned potential PET-MAD choosing the steps, 18 runs (72 to 101 atoms): 136 to 1,981 s each on 16 vCPUs (AMD EPYC, AMD EPYC 9755, Intel Xeon, Intel Xeon 6975P-C).", "r²SCAN+rVV10 single point in our DFT code, with a search for lower electronic states, 18 runs (72 to 101 atoms): 109 to 513 s each on 16 vCPUs (AMD EPYC, AMD EPYC 9755, Intel Xeon, Intel Xeon 6975P-C).", "search for low forms with the learned potential PET-MAD and D3(BJ), 7 runs (72 to 101 atoms): 688 to 2,106 s each on 16 vCPUs (AMD EPYC, Intel Xeon).", "search for low forms with the learned potential PET-MAD and D3(BJ) (75 atoms): 799 s on 32 vCPUs (AMD EPYC).", "rev-vdW-DF2 single point in our DFT code, with a search for lower electronic states, 4 runs (72 to 101 atoms): 93 to 314 s each on 16 vCPUs (AMD EPYC, AMD EPYC 9755).", "RPBE single point in our DFT code, with a search for lower electronic states, 4 runs (72 to 101 atoms): 63 to 140 s each on 16 vCPUs (AMD EPYC, AMD EPYC 9755).", "HSE06-D3(BJ) single point in our DFT code, with a search for lower electronic states, 3 runs (75 to 101 atoms): 23 to 37 s each on one H100.", "ωB97M-V single point in our DFT code, with a search for lower electronic states, 3 runs (75 to 101 atoms): 62 to 98 s each on one H100.", "anneals by molecular dynamics, and relaxations with a learned potential, and not DFT, 4 runs (72 to 101 atoms): 74 to 129 s each on one shared H100.", "search for a molecule's low forms with the learned potential OrbMol-v2, 3 runs (3 to 29 atoms): 17 to 166 s each on 8 vCPUs (AMD EPYC, Intel Xeon).", "r²SCAN+rVV10 relaxation of a molecule in our DFT code, with the learned potential OrbMol-v2 choosing the steps, 6 runs (3 to 29 atoms): 16 to 434 s each on 16 vCPUs (AMD EPYC, Intel Xeon).", "r²SCAN+rVV10 single point of a molecule in our DFT code, with a search for lower electronic states, 2 runs (3 to 13 atoms): 41 to 88 s each on 8 vCPUs (AMD EPYC).", "rev-vdW-DF2 single point of a molecule in our DFT code, with a search for lower electronic states, 2 runs (3 to 13 atoms): 26 to 54 s each on 8 vCPUs (AMD EPYC).", "RPBE single point of a molecule in our DFT code, with a search for lower electronic states, 2 runs (3 to 13 atoms): 13 to 25 s each on 8 vCPUs (AMD EPYC).", "HSE06-D3(BJ) single point of a molecule in our DFT code, with a search for lower electronic states (13 atoms): 38 s on 8 vCPUs (AMD EPYC).", "a run of our DFT code that needed more memory (13 atoms): 41 s on 8 vCPUs (AMD EPYC).", "ωB97M-V single point of a molecule in our DFT code, with a search for lower electronic states, 2 runs (3 to 13 atoms): 18 to 22 s each on one H200.", "HSE06-D3(BJ) single point in our DFT code, with a search for lower electronic states (72 atoms): 20 s on one H200.", "ωB97M-V single point in our DFT code, with a search for lower electronic states (72 atoms): 67 s on one H200.", "r²SCAN+rVV10 single point of a molecule in our DFT code, with a search for lower electronic states, 4 runs (29 atoms): 186 to 533 s each on 16 vCPUs (Intel Xeon).", "rev-vdW-DF2 single point of a molecule in our DFT code, with a search for lower electronic states (29 atoms): 106 s on 16 vCPUs (Intel Xeon).", "RPBE single point of a molecule in our DFT code, with a search for lower electronic states (29 atoms): 36 s on 16 vCPUs (AMD EPYC).", "HSE06-D3(BJ) single point of a molecule in our DFT code, with a search for lower electronic states (29 atoms): 140 s on 16 vCPUs (AMD EPYC).", "ωB97M-V single point of a molecule in our DFT code, with a search for lower electronic states (29 atoms): 377 s on 16 vCPUs (AMD EPYC).", "HSE06-D3(BJ) single point of a molecule in our DFT code, with a search for lower electronic states (3 atoms): 13 s on one H200.", "r²SCAN+rVV10 single point of the bulk crystal in our DFT code, with a search for lower electronic states (3 atoms): 4 s on 16 vCPUs (AMD EPYC).", "rev-vdW-DF2 single point of the bulk crystal in our DFT code, with a search for lower electronic states (3 atoms): 5 s on 16 vCPUs (AMD EPYC).", "RPBE single point of the bulk crystal in our DFT code, with a search for lower electronic states (3 atoms): 4 s on 16 vCPUs (AMD EPYC).", "HSE06-D3(BJ) single point of the bulk crystal in our DFT code, with a search for lower electronic states (3 atoms): 46 s on 16 vCPUs (AMD EPYC).", "ωB97M-V single point of the bulk crystal in our DFT code, with a search for lower electronic states (3 atoms): 14 s on one H200."]}